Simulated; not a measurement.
{"formula": "CoFeBr6", "space_group": "C2/m", "property": "magnetic ground state among collinear orders", "method": {"name": "r²SCAN+U+rVV10 (U = 2.3 eV on Co and 2.5 eV on Fe)", "program": "dft", "known_error": "On oxides and halides with a U in our tests, it told rightly whether a magnet has a net moment or is an antiferromagnet in 158 of 184, missed measured ordered moments by 0.3 μB on average, and gave an order to 10 of 11 that really have none. Its competing phases and elements may have used any of our builds. Put on one zero, their energies agreed within 0.13 meV per atom in nine of ten, but about one magnetic run in fifty ended in another state."}, "notes": ["The moments are spins alone, and a site's is that within a sphere whose radius is about 0.4 of its atom's shortest bond.", "A label such as Br1 counts that element's sites, in the structure's order.", "In our tests on five chlorides and bromides, the gap in r²SCAN with a U was up to 1.5 eV too narrow."], "caution": "Some of these results are doubtful; see the notes after them.", "values": {"magnetic_order": "antiferromagnetic", "kind_of_order_is_decided_in_this_method": true, "net_moment_μB_per_formula_unit": 0.0, "site_moments_μB": {"Co": [2.83, -2.83], "Fe": [3.99, -3.99], "Br1": [0.23, -0.23], "Br2": [0.23, -0.23]}, "list_of_orders": [{"order": "the ground state's order (spins opposed in none of the Co–Fe pairs at 3.09 Å, none of the Fe–Fe pairs at 6.19 Å and 2/3 of the Co–Co pairs at 6.48 Å)", "energy_meV_per_magnetic_atom": -13.2}, {"order": "spins opposed in half of the Co–Fe pairs at 3.09 Å, all of the Fe–Fe pairs at 6.19 Å and none of the Co–Co pairs at 6.48 Å", "energy_meV_per_magnetic_atom": -11.1}, {"order": "spins opposed in half of the Co–Fe pairs at 3.09 Å, all of the Fe–Fe pairs at 6.19 Å and 2/3 of the Co–Co pairs at 6.48 Å", "energy_meV_per_magnetic_atom": -9.1}, {"order": "parallel spins", "energy_meV_per_magnetic_atom": 0}, {"order": "spins opposed in all of the Co–Fe pairs at 3.09 Å, none of the Fe–Fe pairs at 6.19 Å and 2/3 of the Co–Co pairs at 6.48 Å", "energy_meV_per_magnetic_atom": 1.1}, {"order": "Co opposed to Fe (spins opposed in all of the Co–Fe pairs at 3.09 Å, none of the Fe–Fe pairs at 6.19 Å and none of the Co–Co pairs at 6.48 Å)", "energy_meV_per_magnetic_atom": 7.0}]}, "structure": {"cell": {"a": 6.475, "b": 11.154, "c": 6.185, "beta": 89.5}, "sites": [["Co", "2a", 0, 0, 0], ["Fe", "2c", 0, 0, 0.5], ["Br", "4i", 0.3106, 0, 0.2444], ["Br", "8j", 0.156, 0.1566, 0.75]], "relaxed_in": "r²SCAN+U+rVV10 (U = 2.3 eV on Co and 2.5 eV on Fe)", "starting_structure": "a calculated one from the Alexandria database"}, "ground_state": {"method": "r²SCAN+U+rVV10", "program": "dft", "energy_above_hull_meV_per_atom": 133}, "notes_on_the_results": {"notes": ["By their coarse meshes of k-points, the list's energies can be several meV off.", "The crystal's structure is within 0.1 Å of space group P-31m.", "Spins are parallel out to 6.18 Å, and opposed in all of the Co–Co pairs at 6.45 Å and in all of the Fe–Fe pairs at 6.45 Å. The spins form alternating (010) layers, 5.6 Å apart.", "This is the lowest state found from 14 collinear starts. The list's distances and energies, per Co or Fe atom, are from rougher runs with fewer k-points, on the structure relaxed from parallel spins. With the two compared states relaxed and with the full k-points, this state lies 13.9 meV per Co or Fe atom below parallel spins. The list leaves out further states, from −8.4 up.", "The electrons with a U may settle in several states, and this is the lowest that a search found in this cell."]}}